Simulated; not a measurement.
{"formula": "MnNbSe4", "space_group": "P2/m", "property": "Bader charges", "method": {"name": "r²SCAN+rVV10, with Bader's analysis of the density", "program": "our DFT code", "known_error": "In our tests on over 100 crystals, our DFT code's and VASP's mean charges of an element differed by 0.01 e in the median, and by about 0.3 e at most, in perchlorates, where our DFT code's match a calculation with all the electrons."}, "notes": ["A Bader charge is not an oxidation state: in a salt it's usually smaller, and in an alloy it also counts how the atoms share the space.", "Our own script averages the atoms' charges, and gives any maximum of the density on a bond between two like atoms of a non-metal or metalloid to those atoms.", "Electrons between the atoms, as in an electride, count as an atom's unless the density has a maximum there.", "The remaining notes are on the crystal's structure and ground state.", "Without a U, r²SCAN+rVV10 can turn an insulating sulfide or selenide with moments into a metal, as r²SCAN did GaV₄S₈ in our tests, though most such metals had no gap in HSE06 either.", "r²SCAN+rVV10 can give a metal moments that are too large, or that the real one lacks, and can choose the wrong order."], "values": {"mean_charges_e": {"Mn": 1.15, "Nb": 1.73, "Se": -0.72}, "mean_basin_volumes_Å3": {"Mn": 10.6, "Nb": 13.2, "Se": 27.6}}, "structure": {"cell": {"a": 6.24, "b": 3.568, "c": 6.025, "beta": 90.11}, "sites": [["Mn", "1a", 0, 0, 0], ["Nb", "1e", 0.5, 0.5, 0], ["Se", "2m", 0.3264, 0, 0.7426], ["Se", "2n", 0.1639, 0.5, 0.2448]], "relaxed_in": "r²SCAN+rVV10", "starting_structure": "a calculated one from the Alexandria database"}, "ground_state": {"method": "r²SCAN+rVV10", "program": "our DFT code", "energy_above_hull_meV_per_atom": 58, "magnetic_order": "ferromagnetic"}, "run_times": {"this_property": ["Our DFT code, r²SCAN+rVV10 single point with Bader charges (6 atoms, 640 k-points, spin-polarised): 39 s on 16 vCPUs (AMD EPYC)."]}}